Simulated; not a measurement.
{"formula": "Sc4SeS5", "space_group": "C2/m", "property": "point defect", "of": {"defect": "Zr on Sc's site", "site": ["Sc", "4i", 0.1809, 0, 0.1175]}, "method": {"name": "HSE06 supercell at one k-point, with the atoms held where r²SCAN left them after a search in PBEsol, and corrected for its size", "program": "VASP 6.6.1, with our DFT code for the band gap and the permittivities, and pydefect 0.10.1 for the correction"}, "notes": ["Only the nearest neighbours are listed, so longer bonds may be left out.", "A shallow level's depth isn't the hybrid's own, since the model takes its mass and permittivity from the study in r²SCAN."], "caution": "Some of these results are doubtful; see the notes after them.", "values": {"host_band_gap_eV": 0.99, "stable_charges": [1, 0], "transition_levels": [{"charges": "+1/0", "above_valence_band_eV": 0.97, "below_conduction_band_eV": 0.02, "kind": "shallow donor"}]}, "structure": {"cell": {"a": 16.132, "b": 3.732, "c": 7.65, "beta": 105.49}, "sites": [["Sc", "4i", 0.1809, 0, 0.1175], ["Sc", "4i", 0.495, 0, 0.7297], ["Se", "2a", 0, 0, 0], ["S", "2c", 0, 0, 0.5], ["S", "4i", 0.3386, 0, 0.1343], ["S", "4i", 0.3379, 0, 0.674]], "relaxed_in": "r²SCAN", "starting_structure": "a calculated one from the Alexandria database"}, "ground_state": {"method": "r²SCAN", "program": "our DFT code", "energy_above_hull_meV_per_atom": 95, "magnetic_order": "none"}, "notes_on_the_results": {"notes": ["Charges from +1 to −1 were calculated, in a supercell of 50 atoms whose images lie 9.8 Å apart. There, at one mean-value k-point, away from Γ, VASP relaxed eleven defect structures with PBEsol, and then, with r²SCAN, the best at each charge that the defect held. A relaxation stops, often at its first step in the second functional, once it is predicted to gain under 4 meV more in the first or 8 meV in the second, and that gain is counted. One that runs out of steps may have up to 50 meV left. The size correction (after Kumagai and Oba) uses a static permittivity of 14 to 21 by axis, from our DFT code's perturbation theory with r²SCAN. That functional gives this crystal a direct gap of only 0.44 eV, so the permittivity is a rough one, from a coarse k-mesh that avoids the points of high symmetry. Of two sites it is on the one that is lowest at a charge of +1, by 0.53 eV in PBEsol. Its other charges were started only there, and on another site its levels may differ.", "VASP then ran HSE06 on two of the defect's structures and on the perfect cell, with the atoms held. Those are the states that were stable in r²SCAN or might become so, with any other spin that lay lowest in PBEsol but that neither of the two could hold, and the hybrid hasn't tested any other charge. The valence-band top is the perfect cell's highest level, moved by r²SCAN's step from its k-point to the true top, and the gap of 1.0 eV is HSE06's by our DFT code.", "As the Fermi level rises through the gap, the defect's charge goes from +1 to 0. (+1/0) is shallow: no deeper state of its electron was found, and a hydrogen-like model with a calculated band mass of 0.44 free-electron masses binds it by roughly 0.018 eV. No negative state was found to be stable in the gap.", "Counting from the valence-band top, the study from r²SCAN's energies, in the same gap, has (+1/0) shallow, about 0.018 eV from the conduction-band bottom by a hydrogen-like model.", "At a charge of +1, it has 5 S at 2.46 to 2.64 Å and 1 Se at 2.86 Å, where Sc had 5 S at 2.51 to 2.64 Å and 1 Se at 2.82 Å.", "In HSE06 some of the charge is in a band at a charge of 0, so that state is left out.", "Where Zr has a partly filled d or f shell, its levels are less sure, since its structures and spins come from semilocal functionals, and a hybrid too can misplace such a shell. At a charge of −1 the extra electrons spread widely from each of the search's usual starting structures that settled in PBEsol, whose conduction band lies too low. So four distorted starting structures were relaxed again at a k-point where that band lies 0.26 eV higher. None gave a settled structure with those electrons localised in the gap. A DX centre isn't ruled out.", "These further numbers aren't settled. A state at a charge of 0 isn't counted, since some of the charge is in a band. If it is counted, then by HSE06's own states, at +1 and 0, (+1/0) lies 0.48 eV inside the conduction band. The energy of so spread an electron depends on the cell. At its one k-point, the perfect crystal's lowest empty level lies 0.70 eV above the conduction-band bottom, and the electron gains up to 0.12 eV by exchange with itself.", "The remaining notes are on the crystal's structure and ground state.", "In r²SCAN, a gap as narrow as this crystal's is often half the real one, or less."], "on_the_method": {"known_error": "Twenty donors' levels were 0.13 eV from measured ones on average, but the eight deeper than 0.1 eV were 0.3 off and the worst 1.2."}}, "run_times": {"this_property": ["Our DFT code, r²SCAN single point (10 atoms, 36 k-points): 7 s on 4 vCPUs (AMD EPYC).", "Our DFT code, HSE06 single point with band energies (10 atoms, 80 k-points, bands at 2 k-points): 2.3 min on 16 vCPUs (AMD EPYC).", "Our DFT code, r²SCAN single point with band energies (10 atoms, 96 k-points, bands at 4 k-points): 12 s on 4 vCPUs (AMD EPYC).", "Our DFT code, r²SCAN DFPT permittivity and Born charges with their ground state (10 atoms, 36 k-points): 82 s on 16 vCPUs (AMD EPYC).", "Our DFT code, r²SCAN DFPT Γ-point phonons with their ground state (10 atoms, 36 k-points): 5.0 min on 16 vCPUs (AMD EPYC).", "pydefect, finite-size charge corrections, 12 runs: 2 to 3 s each on 4 vCPUs, summing to 28 s.", "Its runs, timed or not, include those on the perfect crystal, and the semilocal search for the defect's structures."]}}